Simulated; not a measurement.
{"formula": "Cs2Sn3Sb2S10", "space_group": "P2_1/c", "property": "orbital make-up of the electronic states", "method": {"name": "r²SCAN+rVV10, with Löwdin's projections of the states", "program": "our DFT code", "known_error": "In our tests on 61 crystals, our DFT code and VASP agreed within 0.05 eV on a centre and 1 point on a share nine times in ten, but another choice of orbitals often changes a share by 10 to 60% of itself, and typically moves a centre by 0.1 eV, or by 0.3 for an early metal's d and 0.7 for a metal's p."}, "notes": ["Our DFT code projects the states on free atoms' orbitals, made orthogonal by Löwdin's method, and our own script averages over energy, so counts and shares are approximate.", "A shell's centre is the mean energy of the middle 80% of its filled states, over all its element's atoms, and its marks are the means around their 10% and 90% points. Its count includes its share of the bonds, so a formally empty shell has one too.", "Energies are from the valence-band top, and states are counted down to −17 eV. A shell may have gaps between its marks, so its centre is a mean and needn't be a level. Weight in a distant band can pull a mark far out, and the centre too.", "The shares of the highest filled and the lowest empty state are means over any states that are degenerate with them. Those within 0.3 eV can differ, since a flatter band nearby can outweigh that state.", "The rest of the states lies in shells that aren't named, such as most elements' outer s, or in no orbital, as between the atoms. Most metals' empty p shells aren't projected on, so their neighbours' counts and shares take in part of that weight.", "The empty d shell of Cs isn't projected on, so the other atoms' shares take in part of that weight.", "These states are calculated without spin–orbit coupling, which would split Cs 5p, Sb 5p and Sn 5p.", "The remaining notes are on the crystal's structure and ground state.", "The gap in r²SCAN+rVV10 is typically 20 to 30% too narrow, by our tests."], "structure": {"cell": {"a": 7.009, "b": 13.501, "c": 12.037, "beta": 120.37}, "sites": [["Cs", "4e", 0.0345, 0.1634, 0.6514], ["Sn", "2a", 0, 0, 0], ["Sn", "4e", 0.3955, 0.0514, 0.344], ["Sb", "4e", 0.4934, 0.1461, 0.0934], ["S", "4e", 0.0038, 0.0617, 0.2037], ["S", "4e", 0.0962, 0.172, 0.958], ["S", "4e", 0.4269, 0.5271, 0.6346], ["S", "4e", 0.4292, 0.805, 0.6856], ["S", "4e", 0.4285, 0.1045, 0.5538]], "relaxed_in": "r²SCAN+rVV10", "starting_structure": "a calculated one from the Materials Project"}, "values": {"filled_shells": {"Cs 5p": {"electrons_per_atom": 6.0, "centre_eV": -7.14, "lower_mark_eV": -7.2, "upper_mark_eV": -6.8}, "Sn 5s": {"electrons_per_atom": 1.2, "centre_eV": -7.75, "lower_mark_eV": -13.4, "upper_mark_eV": -5.2}, "Sn 5p": {"electrons_per_atom": 2.0, "centre_eV": null, "lower_mark_eV": null, "upper_mark_eV": -1.8}, "Sb 5s": {"electrons_per_atom": 1.8, "centre_eV": -7.84, "lower_mark_eV": -13.3, "upper_mark_eV": -1.2}, "Sb 5p": {"electrons_per_atom": 2.4, "centre_eV": null, "lower_mark_eV": null, "upper_mark_eV": -0.9}, "S 3p": {"electrons_per_atom": 4.7, "centre_eV": -1.84, "lower_mark_eV": -5.0, "upper_mark_eV": -0.4}}, "shares_within_0.3_eV_of_the_valence_band_top_percent": {"S 3p": 85, "Sb 5p": 6, "Sb 5s": 5, "Sn 5p": 1, "the rest": 3}, "shares_within_0.3_eV_of_the_conduction_band_bottom_percent": {"S 3p": 48, "Sn 5s": 30, "Sb 5p": 8, "Sn 5p": 5, "Sb 5s": 1, "the rest": 9}, "shares_of_the_highest_filled_state_percent": {"S 3p": 81, "Sb 5s": 8, "Sb 5p": 8, "the rest": 2}, "shares_of_the_lowest_empty_state_percent": {"S 3p": 47, "Sn 5s": 30, "Sb 5p": 8, "Sn 5p": 6, "Sb 5s": 1, "the rest": 9}}, "ground_state": {"method": "r²SCAN+rVV10", "program": "our DFT code", "energy_above_hull_meV_per_atom": 0, "magnetic_order": "none"}, "notes_on_the_results": {"notes": ["Part of Sn 5p lies far down, among the s bands, which pull its lower mark down to −12.5 eV, and can pull its centre too, which comes out at −5.61 eV, so neither is given as a value.", "Part of Sb 5p lies far down, among the s bands, which pull its lower mark down to −11.3 eV, and can pull its centre too, which comes out at −3.57 eV, so neither is given as a value.", "The highest energy at which Cs 5p holds most of the states is −6.95 eV, with no empty range between that and the next filled states."]}, "run_times": {"this_property": ["Our DFT code, r²SCAN+rVV10 single point with density of states (34 atoms, 36 k-points, 192-point k-mesh for the density of states): 2.5 min on 16 vCPUs (AMD EPYC)."]}}